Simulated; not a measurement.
{"formula": "Cs4La3ErS8", "space_group": "R-3m", "property": "refractive index and optical absorption", "method": {"name": "r²SCAN+rVV10 by independent particles, moved to HSE06's gap, without excitons, local fields, phonons or spin–orbit coupling", "program": "our DFT code", "known_error": "We have no test with 4f electrons held in the core, and in our tests on 54 other crystals with direct gaps over 1.2 eV, it missed the refractive index measured below the gap by 3% on average."}, "notes": ["The 4f electrons of Er are held in the core, so every transition from or to them is missing, and the real crystal can absorb light below these onsets. r²SCAN+rVV10 misplaces the f levels of La, so the transitions from or to them are unreliable.", "The onsets share the error of HSE06's gap. In our tests on six semiconductors with 4f electrons in the core, HSE06's gap was narrower than the measured one, mostly an edge of absorption, by 0.35 eV on average and by up to 0.6.", "The remaining notes are on the crystal's structure and ground state.", "Er is calculated as trivalent, with its 4f electrons held in the core, so their moment and levels are left out. Its PAW file is pslibrary's, regenerated with an added f projector that was set by agreement with VASP.", "The gap in r²SCAN+rVV10 is usually too narrow, but the 4f levels that are left out, above all Pr's and Tb's, can really lie inside a wide gap, and make the real one narrower still."], "values": {"refractive_index_at_long_wavelengths": 2.15, "electronic_permittivity": 4.63, "refractive_index_at_589_nm": 2.25, "refractive_index_at_589_nm_by_polarisation": {"across c": 2.28, "along c": 2.19}, "birefringence_at_long_wavelengths": 0.072, "birefringence_at_589_nm": 0.09, "abbe_number": 14, "onset_of_direct_absorption_at_1_per_μm_eV": 3.39, "onset_above_band_gap_eV": 0.2, "onset_of_direct_absorption_at_10_per_μm_eV": 3.69, "direct_absorption_at_589_nm_per_μm": 0, "efficiency_of_an_ideal_solar_cell_0.5_μm_thick_by_direct_absorption_percent": 1.7}, "structure": {"cell": {"a": 8.47, "c": 24.106}, "sites": [["Cs", "3a", 0, 0, 0], ["Cs", "9e", 0.5, 0, 0], ["La", "9d", 0.5, 0, 0.5], ["Er", "3b", 0, 0, 0.5], ["S", "6c", 0, 0, 0.2304], ["S", "18h", 0.1597, 0.8403, 0.5619]], "relaxed_in": "r²SCAN+rVV10", "starting_structure": "a calculated one from the Alexandria database"}, "ground_state": {"method": "r²SCAN+rVV10", "program": "our DFT code", "energy_above_hull_meV_per_atom": 13, "magnetic_order_without_4f_moments": "none"}, "notes_on_the_results": {"notes": ["Every transition is moved up by 0.56 eV, which makes the least direct gap 3.19 eV, as in HSE06. That is also its band gap. The calculated cell is nearly 4 copies of a smaller one, whose bands it folds together, so the least direct gap here may be an indirect gap of that smaller cell.", "The transition across r²SCAN+rVV10's least direct gap, at Γ in this cell's folded zone, is weak: its Kane energy 2|p|²/m is 0.01 eV, as a mean over polarisations (0.02 across c and 0.00 along c). That is summed over the 2 transitions within about 0.03 eV of the lowest. The first transition at that point whose mean Kane energy is 1 eV or more lies 0.19 eV higher.", "The polarisations' onsets lie close together: their spread, from where one reaches 1 per μm to where all do, is 0.01 eV.", "Up to 10 eV, the mean ε₂, smoothed by 0.1 eV, has peaks of 5.2 at 5.1 eV and 8.5 at 7.7 eV.", "Sunlight (AM1.5G) offers 1.1 mA/cm² above the band gap of 3.19 eV, of which a film 500 nm thick on a mirror, with no reflection at its front, absorbs 0.7. With only the radiative loss of a perfect absorber with that gap, a film's efficiency would be 1.7%."]}, "run_times": {"this_property": ["Our DFT code, HSE06 single point with band energies (16 atoms, 25 k-points, bands at 4 k-points): 7.4 min on 16 vCPUs (Intel Xeon).", "Our DFT code, r²SCAN+rVV10 single point with independent-particle optics (16 atoms, 50 k-points, 192 bands, k·p interpolation between the k-points): 2.6 min on 4 vCPUs (Intel Xeon).", "Our DFT code, r²SCAN+rVV10 single point with independent-particle optics (16 atoms, 50 k-points, 1 k-point for the optics, 77 empty bands): 77 s on 4 vCPUs (Intel Xeon).", "Together these used 2.2 vCPU-hours."]}}